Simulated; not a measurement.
{"formula": "Ce4Ni6Al23", "space_group": "C2/m", "property": "a calculation that gave no result", "of": {"calculation": "a slab", "settings": {"faces": 3, "most_electrons": 2100, "hybrid_electrons": 1200, "states": true, "thickness": 12, "hybrid": false}, "face": "(1 0 0)"}, "method": {"name": "a slab, for the crystal as relaxed in r²SCAN", "program": "dft"}, "notes": ["The remaining notes are on the crystal's structure and ground state.", "r²SCAN leaves the 4f electron of trivalent Ce at the Fermi level, which can make an insulator a metal. A partly filled 4f shell has several states in r²SCAN, and a calculation can end in one that is up to 0.1 eV per atom above the lowest.", "r²SCAN can give a metal moments that are too large, or that the real one lacks, and can choose the wrong order."], "structure": {"cell": {"a": 15.991, "b": 4.102, "c": 18.238, "beta": 113.23}, "sites": [["Ce", "4i", 0.2653, 0, 0.7168], ["Ce", "4i", 0.4292, 0, 0.0926], ["Ni", "4i", 0.0073, 0, 0.6316], ["Ni", "4i", 0.2268, 0, 0.8972], ["Ni", "4i", 0.31, 0, 0.4335], ["Al", "2a", 0, 0, 0], ["Al", "4i", 0.0816, 0, 0.1882], ["Al", "4i", 0.0906, 0, 0.7765], ["Al", "4i", 0.0901, 0, 0.5463], ["Al", "4i", 0.1427, 0, 0.3595], ["Al", "4i", 0.2043, 0, 0.0218], ["Al", "4i", 0.2547, 0, 0.5453], ["Al", "4i", 0.2768, 0, 0.177], ["Al", "4i", 0.3758, 0, 0.9036], ["Al", "4i", 0.3931, 0, 0.3414], ["Al", "4i", 0.4296, 0, 0.5612], ["Al", "4i", 0.4689, 0, 0.7183]], "relaxed_in": "r²SCAN", "starting_structure": "a calculated one from the Materials Project"}, "ground_state": {"method": "r²SCAN", "program": "dft", "energy_above_hull_meV_per_atom": 0, "magnetic_order": "antiferromagnetic"}, "notes_on_the_results": {"notes": ["The slab of (1 0 0) gave no values. A run needed more time or memory than it was given."]}, "run_times": {"this_calculation": ["The learned potential PET-OMat, first guess at the structure, which DFT may not use (66 atoms): 8 s on 4 vCPUs (AMD EPYC).", "The learned potential PET-OMat, screening and relaxations of candidate slabs, 6 runs: from 11 s (at most 96 atoms) to 12 min (at most 200 atoms, 8 faces) on 16 vCPUs, summing to 20 min.", "r²SCAN relaxation in a fixed cell, 3 runs (66 atoms, 27 k-points, spin-polarised, cell with vacuum): from 94 s to 15 min (both of those: 5 steps) on 16 vCPUs (AMD EPYC), summing to 29 min.", "r²SCAN single point, 5 runs (66 atoms, spin-polarised): from 2.3 min to 18 min (both of those: 56 k-points, cell with vacuum) on 16 vCPUs (AMD EPYC), summing to 54 min.", "r²SCAN relaxation in a fixed cell, with its SCF unconverged, 2 runs (132 atoms, 9 k-points, spin-polarised, cell with vacuum): 56 min and 1.8 h (3 steps) on 32 vCPUs.", "r²SCAN relaxation in a fixed cell, out of memory (132 atoms, 9 k-points, spin-polarised, cell with vacuum): 4 s on 32 vCPUs (Intel Xeon).", "Together these used 116 vCPU-hours."]}}